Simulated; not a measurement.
{"formula": "K2MgH4", "space_group": "I4/mmm", "property": "point defect", "of": {"defect": "Zn on Mg's site"}, "method": {"name": "r²SCAN supercell at one k-point, searched from several starting structures in PBEsol, corrected for its size, and set against HSE06's band edges", "program": "VASP 6.6.1, with our DFT code for the band edges and the permittivity, and pydefect 0.10.1 for the correction"}, "notes": ["Charges from +2 to −2 were calculated, in a supercell of 63 atoms whose images lie 10.9 Å apart. There, at one mean-value k-point, away from Γ, VASP relaxed 20 defect structures with PBEsol, and then, with r²SCAN, the best at each charge that the defect held. A relaxation stops, often at its first step in the second functional, once it is predicted to gain under 4 meV more in the first or 8 meV in the second, and that gain is counted. One that runs out of steps may have up to 50 meV left. The size correction (after Kumagai and Oba) uses a static permittivity of 6.4 to 7.6 by axis.", "The remaining notes are on the crystal's structure and ground state.", "The gap in r²SCAN is typically 20 to 30% too narrow, by our tests."], "caution": "Some of these results are doubtful; see the notes after them.", "values": {"host_band_gap_eV": 4.51, "stable_charges": [2, 0], "transition_levels": [{"charges": "+2/0", "above_valence_band_eV": 1.52, "below_conduction_band_eV": 2.99}], "formation_energy_with_fermi_level_at_valence_band_top_eV": {"+2": -1.57, "0": 1.47, "-1": 6.09, "-2": 10.7}, "formation_energy_with_fermi_level_in_mid_gap_eV": 1.47, "growth_for_these_energies": {"chemical_potentials_from_elements_at_0_K_eV": {"Zn": -0.25, "Mg": 0.0}, "in_equilibrium_with": ["elemental K", "elemental Mg", "solid MgZn₂ from the Materials Project"]}}, "structure": {"cell": {"a": 4.009, "c": 13.529}, "sites": [["K", "4e", 0, 0, 0.3558], ["Mg", "2a", 0, 0, 0], ["H", "4c", 0, 0.5, 0], ["H", "4e", 0, 0, 0.1479]], "relaxed_in": "r²SCAN", "starting_structure": "a measured one, of the deuterated compound, from the Crystallography Open Database"}, "ground_state": {"method": "r²SCAN", "program": "our DFT code", "energy_above_hull_meV_per_atom": 0, "magnetic_order": "none"}, "notes_on_the_results": {"notes": ["Aligned by the mean electrostatic potential, HSE06's valence-band top lies 0.38 eV below r²SCAN's, and its conduction-band bottom 0.13 eV above r²SCAN's, whose gap is 4.00 eV with the supercell's settings. Unless it is said below, a deep level stays put while those edges move, so its depth changes by that edge's shift.", "The level (+2/0) takes more than one electron at once (negative U), and there the charge +1 lies 0.28 eV higher with its hole self-trapped (and its self-interaction taken out). No negative state was found to be stable in the gap (though the crossing (0/−1) lies only 0.11 eV inside the conduction band).", "At a charge of 0, it has 6 H at 1.80 to 1.95 Å, where Mg had 6 H at 2.00 Å. At a charge of +2, it has 4 H at 1.66 Å, where Mg had 6 H at 2.00 Å (of which 2 H are now 2.79 Å away), and lies 0.5 Å off the site, and 2 H atoms have moved 1.3 to 1.4 Å off their sites, and two H have formed a bond of 0.75 Å.", "At a charge of −2 it or the atoms near it can rearrange, but the best such structure that was found misses being stable by 0.21 eV where it comes nearest: it has 5 H at 2.07 to 2.27 Å, where Mg had 6 H at 2.00 Å (of which 1 H is now 2.86 Å away).", "By these energies the crystal can't form from H₂ at 1000 K and 1 bar (−0.71 eV for H), so the growth that needs the least of that gas is taken, whether or not it is the best.", "The following capture's numbers are only for information, and aren't settled, since one of its two states is never stable. At a charge of +1 the defect can capture an electron from the conduction-band bottom, which frees 3.27 eV. The atoms then move, by 1.5 amu^½ Å in mass-weighted distance, and give 0.91 eV to phonons, so the emission peaks at 2.36 eV. Of that relaxation, 0.39 eV is the correction for the cell's size, mostly for the ions' polarisation beyond it. The motion and its forces are only those within the cell. By the forces that set off that motion, the phonons' mean energy is 137 meV, and so the Huang–Rhys factor is 6.7. That makes the band 0.83 eV wide at half its height in the cold, and 0.83 eV at 300 K. The two states' parabolas cross 1.5 eV up, which is the classical barrier to capture without light. Any error in HSE06's gap passes into these energies. This capture is at the level (+1/0), 1.24 eV above the valence-band top and 3.27 eV below the conduction-band bottom. That isn't among the levels above, since the state at a charge of +1 misses being stable by 0.28 eV where it comes nearest. In that state the hole traps itself. 27% of its orbital is on one Zn, with 49% in all on four H nearby. The Zn's 6 bonds to H, of 1.80 to 1.95 Å, change by between −0.23 and +0.08 Å.", "With the Fermi level at the valence-band top, the formation energy is 0.23 eV at a charge of +1. By these runs that charge is never stable.", "With the Fermi level less than 0.78 eV above the valence-band top its energy is below zero, so it would form until it had pushed the Fermi level back.", "At a charge of −1, where it isn't stable, the last carriers may be the band's own, which only so small a cell holds near the defect. An electron that might trap itself beside it wasn't sought. This Zn has no valence electron left to give once the defect's charge is 0, so at +2 the further holes are on the host's atoms. Only the nearest neighbours are listed, so longer bonds may be left out. HSE06 often makes so wide a gap too narrow, by a few tenths of an eV or, in the widest, by over 2 eV, so levels may lie further from one edge or both than is given, and one just inside the true gap may be missed. The edges' error also passes into the formation energies of charged states, and of those with a shallow or localised carrier."], "on_the_method": {"known_error": "This sort of defect wasn't checked systematically, but donors' levels deeper than 0.1 eV were 0.4 eV from measured ones on average, and anion vacancies' 0.6 eV; formation energies were 0.5 eV off for Schottky and Frenkel pairs, nearly all in halides, and a like calculation of neutral oxygen vacancies was 0.8 eV off."}}, "run_times": {"this_property": ["Our DFT code, r²SCAN single point (7 atoms, 100 k-points): 4 s on 4 vCPUs (AMD EPYC).", "Our DFT code, HSE06 single point with band energies (7 atoms, 75 k-points, bands at 5 k-points): 17 s on 16 vCPUs (AMD EPYC).", "Our DFT code, r²SCAN single point with band energies (7 atoms, 147 k-points, bands at 4 k-points): 4 s on 4 vCPUs (AMD EPYC).", "Our DFT code, r²SCAN DFPT Γ-point phonons, permittivity and Born charges with their ground state (7 atoms, 100 k-points, further k-points of its own for the field's response): 17 s on 4 vCPUs (AMD EPYC).", "pydefect, finite-size charge corrections, 30 runs: 2 to 3 s each on 4 vCPUs (AMD EPYC), summing to 68 s.", "Its runs, timed or not, include those on the perfect crystal, and any on an element, but not those behind its hull of competing phases."]}}